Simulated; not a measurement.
{"title": "HCl breaking the Ge–Ge chain bond of (*Ge)(*GeH)GeF₂, on Ge(110), with one H on each top Ge atom (after 1 HF)", "sort": "cleavage of a chain bond", "process": "chemical etching, by neutral molecules or atoms in a vacuum, with no ions, light or solvent", "equation": "(*Ge)(*GeH)GeF₂ + HCl(g) → (*Ge)GeClF₂ + *GeH₂", "notation": "A star marks an atom that is bound to the rest of the solid, a dot a dangling bond, and (g) one molecule or atom in the gas.", "surface": "Ge(110), with one H on each top Ge atom. On the reacting Ge atom, F took the place of H. The surface had already been through (*Ge)(*GeH)₂GeF + HF(g) → (*Ge)(*GeH)GeF₂ + *GeH₂. Each earlier step gave the lowest such product that a search found, whatever its barrier.", "molecules": ["HCl, hydrogen chloride"], "series": [{"series": "A molecule breaks one of a surface atom's bonds (the proton's relay: none; the surface: Ge(110), with one H on each top Ge atom; the site: 1; the bond: to *GeH (a chain bond); the atom's end groups: F₂; the atom's bonds to the solid: 2; the earlier steps: 1 × HF)", "what_changes": "the etchant", "here": "HCl"}, {"series": "A molecule breaks one of a surface atom's bonds (the etchant: HCl; the proton's relay: none; the surface: Ge(110), with one H on each top Ge atom; the site: 1; the atom's end groups: F₂; the atom's bonds to the solid: 2; the earlier steps: 1 × HF; the kind of bond: one to the solid)", "what_changes": "the bond", "here": "to *GeH (a chain bond)"}, {"series": "A molecule breaks one of a surface atom's bonds (the etchant: HCl; the proton's relay: none; the atom's end groups: F₂; the atom's bonds to the solid: 2; the earlier steps: 1 × HF; the kind of bond: one to the solid)", "what_changes": "the surface and its site, and where an atom has unlike bonds the one that breaks", "here": "Ge(110), with one H on each top Ge atom; site 1; (*Ge)(*GeH)GeF₂; bond to *GeH (a chain bond)"}, {"series": "A molecule breaks one of a surface atom's bonds (the etchant: HCl; the proton's relay: none; the surface: Ge(110), with one H on each top Ge atom; the site: 1; the atom's end groups at first: F; the kind of bond: one to the solid; the earlier steps' gas: HF)", "what_changes": "the number of earlier steps on that atom, and where an atom has unlike bonds the one that breaks", "here": "1, (*Ge)(*GeH)GeF₂, bond to *GeH (a chain bond)"}], "method": {"slab": "The slab was cut from the bulk crystal, with 5 atomic layers and an H-capped back. The lowest layer and its H are held. For this record DFT relaxed all but the 24 held atoms of the slab's 86 (Ge₆₀H₂₄F₂), in a periodic cell of 12.00 by 11.31 Å at 90° (1.36 nm²) that is 27.5 Å high. The cell's sides and the held atoms' places were set beforehand, with our DFT code, another plane-wave PAW code.", "dft": "Plane-wave PAW DFT in VASP 6.6.1, with a cutoff of 500 eV, a 2×2 mesh of k-points shifted from Γ by 0.5 and 0.5 of a step, Gaussian smearing of 0.01 eV and a dipole correction. Each gas is one molecule in a box, at the same cutoff. The PAW datasets are VASP's Cl_h, F_GW_new, Ge_GW, Ge_d and H_GW, whose projectors are applied in real space on slabs. Of an element's two, the one with the d shell as valence is for its atoms in the bonds that the search named, those that leave, those bound to N, O or F before the step, and a gas's. Structures were converged on r²SCAN+rVV10's own forces, to 0.045 eV/Å unless a doubt says otherwise, by our optimiser, in which a learned potential only chooses the next point. Each energy is then a single point from a fresh start, with its total moment held at a whole number. Where a closed shell on a slab had orbitals that polarise easily, or a narrow gap, a start with opposed moments was tried too, and a triplet if that won, if the gap was narrow or, in r²SCAN+rVV10, if one atom had filled and empty levels close together. A molecule with a small gap was tried at other total moments. Other methods began from r²SCAN+rVV10's moments, and on a slab kept an open shell's total. The lowest state is given, and that search can miss a lower one. The values in HSE06-D3(BJ), rev-vdW-DF2 and RPBE are such single points on r²SCAN+rVV10's structures, and not those methods' own minima or saddles. RPBE has no dispersion term, so can put a state that dispersion binds, as it does a large adsorbed molecule, far too high. Short launches in RPBE start each run, seed its spins, and print the charges of r²SCAN+rVV10's orbitals, which they then hold still. Their energies and forces, of which VASP can warn, aren't used. HSE06's exact exchange is on VASP's coarser grid (PRECFOCK = Fast), which by an estimate puts about 1% of such cases off by 0.02 to 0.05 eV, or over 10% of a small value.", "search": "Paths were searched with the potential PET-MAD (PET-MAD-S 1.6, learned from r²SCAN without spin), with D3(BJ) added. From 1 choice of reacting atoms it relaxed 95 poses with the bonds half made, tried to climb from 1 of them to saddles, and drove the bonds from 10 other starts, and found 7 paths, repeats included. 2 of the lowest paths were then tried in DFT. The record gives one that runs downhill from the gas if there is one, and otherwise the lowest, preferring those without side reactions. Each saddle has a negative curvature in DFT, and was followed down on both sides. A lower path, or another reaction altogether, may exist. Any barrier between the gas and the path's start wasn't searched for in DFT. Beside those counts, a second search from 21 new starts, with another learned potential, offered DFT one further path. The lowest product was also sought by a second search, from new starts.", "clusters": "A value “on a cluster” is the slab's in HSE06-D3(BJ), plus the named method's less HSE06-D3(BJ)'s on H15ClF2Ge6, which is cut from each structure around the reacting atoms, with H on its 10 cut bonds. A gas is its own cluster. Those runs are PySCF's, all-electron and scalar-relativistic (X2C), with density fitting and no counterpoise correction. The functionals are in x2c-TZVPPall with added diffuse functions, and the VV10 and rVV10 terms are evaluated on densities that were converged without them. Whatever the cluster leaves out, such as most of a molecule's binding by dispersion, stays the hybrid's. As a test of the cut, the change from r²SCAN+rVV10 to HSE06-D3(BJ) in the barrier differs by 0.04 eV between cluster and slab, or 2% of that value. In six steps of deposition, ωB97M-V's values on a cluster lay a mean 0.07 eV (6%) from its values on the whole slab in our DFT code, mostly binding more, and 0.19 eV (25%) for one adsorption.", "zero_point_terms": "They are harmonic, from the vibrations of 11 atoms at and around the reacting bonds, with all the others held. DFT's are from central differences of 0.03 Å, which soften the turning of an X–H, so that a free H₂'s or HF's reads up to about 200i cm⁻¹. "}, "known_errors": ["Where 17 saddles from the same search were set against experiments, mostly for small molecules on silicon and metals, r²SCAN+rVV10's energy from the gas was off by 0.38 eV on average (70% of their mean size), and too low in 16. Against seven measured activation energies of eliminations from silanes, halodisilanes and germanes in the gas, r²SCAN+rVV10 with zero-point terms was off by 0.18 eV on average (8%), and missed our mark on the changes between like reactions (0.28 eV off, or about 100% of their mean size). On those molecules ωB97M-V (7%) and CCSD(T) (5%) met our marks. The highest step of one atom's removal didn't predict the measured activation energies of eight whole etches of Si and SiO₂, and missed our mark. Three of those, all by halogens or their atoms, had a stage for which no path to a stable product was found, and the other five were off by 0.8 eV on average (about 80%). These checks, and any counts of repeated searches, are from calculations in our DFT code, another code. The quickest 26 of 28 steps that were searched afresh in both codes had the same sort of outcome, though in one a search found only a part of the path. Their r²SCAN+rVV10 barriers and other energies differed by a mean 0.018 eV (under 2%), and by at most 0.05 eV but for two reaction energies (0.13 and 0.28 eV), whose searches probably found different products. The other 2 weren't compared.", "In a random 44 steps with a whole barrier, a harder search from another seed moved that by a mean 0.04 eV (3%), and lowered no highest saddle by over 0.05 eV, but in two it found only a barrier 0.3 or 0.5 eV (5 or 48%) higher. Of eight with a partial or stray path, it lowered one by 1.05 eV (75% of those barriers' mean). Of 11 with no barrier, it gave a saddle in one. ", "Energies are electronic ones, extrapolated to no smearing, with no zero-point, thermal or entropy terms and no spin–orbit coupling. They hold for this slab and coverage, and the slab's size wasn't varied for this case.", "A surface that earlier steps prepared may not be in its lowest form. ", "An earlier step can leave the site far uphill, by up to 4 eV on diamond and SiC and about 1 eV on H-ended (110) faces of Si and Ge. The next step can relieve that strain, which may then be half or more of its reaction energy."], "reacting_bonds": {"mechanism_searched": "The reacting Ge atom gains Cl, and the Ge atom from which it parts gains H.", "site_and_mechanism": "directly", "bonds_to_form": ["Ge49–Cl87", "Ge57–H88"], "bonds_to_break": ["Cl87–H88", "Ge49–Ge57"]}, "outcome": "One saddle was found on the path.", "values": [{"quantity": "barrier", "definition": "The energy of the saddle less that of the adsorbed complex. The path itself starts 0.18 eV above the latter, and no barrier between those two was calculated.", "eV": {"r²SCAN+rVV10": 1.51, "HSE06-D3(BJ)": 1.71, "rev-vdW-DF2": 1.43, "RPBE": 1.67, "ωB97M-V on a cluster": 1.99}, "agreement": "The slab's 3 methods with dispersion span 0.28 eV, or 19% of r²SCAN+rVV10's value.", "zero_point_term_to_add_eV": {"r²SCAN+rVV10": -0.11}}, {"quantity": "saddle's energy from the gas", "definition": "The energy of the saddle less that of the reactants apart. It's negative where the saddle lies below the gas's level.", "eV": {"r²SCAN+rVV10": 1.22, "HSE06-D3(BJ)": 1.41, "rev-vdW-DF2": 1.15, "RPBE": 1.63, "ωB97M-V on a cluster": 1.75}, "agreement": "The slab's 3 methods with dispersion agree on the sign, and span 0.26 eV, or 21% of r²SCAN+rVV10's value. RPBE, without dispersion, has the same sign as r²SCAN+rVV10.", "zero_point_term_to_add_eV": {"r²SCAN+rVV10": -0.06}}, {"quantity": "reverse barrier", "definition": "The energy of the saddle less that of the path's end.", "eV": {"r²SCAN+rVV10": 0.91, "HSE06-D3(BJ)": 1.02, "rev-vdW-DF2": 0.75, "RPBE": 0.7, "ωB97M-V on a cluster": 1.26}, "agreement": "The slab's 3 methods with dispersion span 0.27 eV, or 30% of r²SCAN+rVV10's value.", "zero_point_term_to_add_eV": {"r²SCAN+rVV10": -0.11}}, {"quantity": "adsorption energy", "definition": "The energy of the adsorbed complex less that of the reactants apart. It's negative where the gas binds, before it reacts. Only places near the reacting sites were searched.", "eV": {"r²SCAN+rVV10": -0.29, "HSE06-D3(BJ)": -0.3, "rev-vdW-DF2": -0.27, "RPBE": -0.04, "ωB97M-V on a cluster": -0.24}, "agreement": "The slab's 3 methods with dispersion agree on the sign, and span 0.03 eV, or 10% of r²SCAN+rVV10's value. RPBE, without dispersion, has the same sign as r²SCAN+rVV10.", "zero_point_term_to_add_eV": {"r²SCAN+rVV10": 0.05}}, {"quantity": "reaction energy", "definition": "The energy of the path's end less that of the reactants apart. It's negative where the step releases energy. The product is the minimum in which this path ends, and may not be the lowest.", "eV": {"r²SCAN+rVV10": 0.31, "HSE06-D3(BJ)": 0.4, "rev-vdW-DF2": 0.4, "RPBE": 0.93, "ωB97M-V on a cluster": 0.49}, "agreement": "The slab's 3 methods with dispersion agree on the sign, and span 0.09 eV, or 29% of r²SCAN+rVV10's value. RPBE, without dispersion, has the same sign as r²SCAN+rVV10.", "zero_point_term_to_add_eV": {"r²SCAN+rVV10": 0.05}}, {"quantity": "reaction energy to the lowest product found", "definition": "The same equation's energy, to the lowest product of a separate search over sites and conformers, which a learned potential proposed and DFT relaxed. No path to that product was calculated. This case's series take this value. Its route or site: directly. In it Ge49 is bonded to F84, F85, Cl87 and Ge45; Ge57 is bonded to H88, H80, Ge51 and Ge40; Cl87 is bonded to Ge49; H88 is bonded to Ge57.", "eV": {"r²SCAN+rVV10": 0.04, "HSE06-D3(BJ)": 0.11, "rev-vdW-DF2": 0.11, "RPBE": 0.73}, "agreement": "The slab's 3 methods with dispersion agree on the sign, and span 0.07 eV. RPBE, without dispersion, has the same sign as r²SCAN+rVV10."}], "rate_constants": {"about": "log₁₀ of rates in s⁻¹ over one saddle at one site, by harmonic transition-state theory. Each takes its method's energies, and r²SCAN+rVV10's quantum vibrations of the atoms that the zero-point terms cover, with those under 50 cm⁻¹ raised to that. The spread is that of the methods with dispersion. It isn't the whole error, since tunnelling, other paths, anharmonic motion and the other atoms' entropy are left out. None is given where a barrier is too low for the theory, or from a molecule that the method binds by under 3kT. They haven't been checked against measurements, and aren't rates of growth or etching.", "tables": [{"of": "From the gas over the saddle. It's for a free site and an ideal gas at 1 Torr, and holds while adsorbed molecules mostly desorb again. None is given where they would mostly fill the site.", "rates": [{"celsius": 25, "log10_per_second": {"r²SCAN+rVV10": -17.0, "HSE06-D3(BJ)": -20.3, "rev-vdW-DF2": -15.9, "RPBE": -23.9, "ωB97M-V on a cluster": -26.0}, "spread_in_decades": 10.1}, {"celsius": 250, "log10_per_second": {"r²SCAN+rVV10": -8.6, "HSE06-D3(BJ)": -10.4, "rev-vdW-DF2": -7.9, "RPBE": -12.5, "ωB97M-V on a cluster": -13.6}, "spread_in_decades": 5.7}, {"celsius": 600, "log10_per_second": {"r²SCAN+rVV10": -3.9, "HSE06-D3(BJ)": -5.0, "rev-vdW-DF2": -3.5, "RPBE": -6.2, "ωB97M-V on a cluster": -6.9}, "spread_in_decades": 3.4}]}, {"of": "From the adsorbed complex over the saddle. The molecule can desorb instead, so this doesn't rank gases by how readily they react.", "rates": [{"celsius": 25, "log10_per_second": {"r²SCAN+rVV10": -11.7, "HSE06-D3(BJ)": -15.0, "rev-vdW-DF2": -10.3, "RPBE": null, "ωB97M-V on a cluster": -19.8}, "spread_in_decades": 9.5}, {"celsius": 250, "log10_per_second": {"r²SCAN+rVV10": -1.5, "HSE06-D3(BJ)": -3.4, "rev-vdW-DF2": -0.7, "RPBE": null, "ωB97M-V on a cluster": -6.1}, "spread_in_decades": 5.4}, {"celsius": 600, "log10_per_second": {"r²SCAN+rVV10": 4.0, "HSE06-D3(BJ)": 2.9, "rev-vdW-DF2": 4.5, "RPBE": null, "ωB97M-V on a cluster": null}}]}, {"of": "Backwards from the path's end over the saddle.", "rates": [{"celsius": 25, "log10_per_second": {"r²SCAN+rVV10": -0.9, "HSE06-D3(BJ)": -2.7, "rev-vdW-DF2": 1.7, "RPBE": 2.6, "ωB97M-V on a cluster": -6.9}, "spread_in_decades": 8.6}, {"celsius": 250, "log10_per_second": {"r²SCAN+rVV10": 5.1, "HSE06-D3(BJ)": 4.0, "rev-vdW-DF2": 6.6, "RPBE": 7.1, "ωB97M-V on a cluster": 1.7}, "spread_in_decades": 4.9}, {"celsius": 600, "log10_per_second": {"r²SCAN+rVV10": 8.3, "HSE06-D3(BJ)": 7.7, "rev-vdW-DF2": 9.2, "RPBE": 9.5, "ωB97M-V on a cluster": 6.3}, "spread_in_decades": 2.9}]}]}, "states": {"about": "All of these are r²SCAN+rVV10's, unless a key names another method. An atom's number is its place in the cell, and a bonded neighbour is any atom within about 1.3 times the sum of the covalent radii, which at a saddle can be a mere contact. Energies count from the surface before the step, with any arriving gas far away. An imaginary wavenumber is from DFT's curvature along a direction that the optimiser's model gave, so its size is roughly a lower limit. Stiff vibrations are the harmonic ones above 1300 cm⁻¹, of the atoms around the reacting bonds alone. A slab's gap and edges are those of the whole thin slab at its k-points, surface states and underside included, so they aren't the material's own. Those points omit Γ, so they can overstate even the slab's gap, and serve only to compare states. Where a molecule has no bound empty level, its LUMO is a state of its box. The dipole is the whole cell's, and is positive where its positive end is on top. Bader's charges are left out where their basins were doubtful, and on a slab with covalent bonds between like atoms, where their signs can mislead. Hirshfeld's are on another scale, and are usually several times smaller. ", "in_order": [{"state": "the surface before the step", "is": "a minimum", "lengths_Å": {"Ge49–Ge57": 2.46}, "stiff_vibrations_per_cm": [2062, 2101], "bonded_neighbours_Å": {"Ge49": "F85 1.76, F84 1.77, Ge45 2.44, Ge57 2.46", "Ge57": "H80 1.54, Ge51 2.45, Ge40 2.45, Ge49 2.46"}, "hirshfeld_charges_e": {"Ge49": 0.33, "Ge57": 0.07}, "gap_eV": {"r²SCAN+rVV10": 2.05, "HSE06-D3(BJ)": 2.41}, "band_edges_from_the_vacuum_eV": {"r²SCAN+rVV10": {"highest_filled": -5.24, "lowest_empty": -3.19}, "HSE06-D3(BJ)": {"highest_filled": -5.42, "lowest_empty": -3.01}}, "dipole_e_Å": -0.22}, {"state": "the arriving gas", "is": "a molecule of HCl", "lengths_Å": {"Cl87–H88": 1.28}, "stiff_vibrations_per_cm": [2979], "bonded_neighbours_Å": {"Cl87": "H88 1.28", "H88": "Cl87 1.28"}, "hirshfeld_charges_e": {"Cl87": -0.11, "H88": 0.11}, "homo_lumo_gap_eV": {"r²SCAN+rVV10": 7.79, "HSE06-D3(BJ)": 8.3}}, {"state": "the adsorbed complex", "is": "a minimum off the path, the lowest that was found with the gas whole, which may lie at another site", "energy_eV": -0.29, "lengths_Å": {"Cl87–H88": 1.3, "H88–F85": 1.81, "Cl87–F85": 3.08}, "stiff_vibrations_per_cm": [2078, 2107, 2724], "bonded_neighbours_Å": {"F85": "Ge49 1.79", "Cl87": "H88 1.30", "H88": "Cl87 1.30"}, "hirshfeld_charges_e": {"F85": -0.2, "Cl87": -0.12, "H88": 0.07}, "gap_eV": {"r²SCAN+rVV10": 2.03, "HSE06-D3(BJ)": 2.39}, "dipole_e_Å": -0.45}, {"state": "the path's start", "is": "a minimum", "energy_eV": -0.11, "lengths_Å": {"Ge49–Cl87": 4.57, "Ge57–H88": 3.22, "Cl87–H88": 1.28, "Ge49–Ge57": 2.45}}, {"state": "the saddle", "is": "a saddle", "energy_eV": 1.22, "lengths_Å": {"Ge49–Cl87": 2.57, "Ge57–H88": 1.78, "Cl87–H88": 1.63, "Ge49–Ge57": 2.9}, "angles_deg": {"H88–Cl87–Ge49": 53, "Ge57–Ge49–Cl87": 77, "Cl87–H88–Ge57": 170, "Ge49–Ge57–H88": 45}, "imaginary_wavenumber_per_cm": 726, "stiff_vibrations_per_cm": [1995, 2103], "bonded_neighbours_Å": {"Ge49": "F84 1.76, F85 1.77, H86 1.87, Ge45 2.54, Ge57 2.90, Cl87 2.57", "Ge57": "H80 1.55, H88 1.78, Ge51 2.42, Ge40 2.44, Ge49 2.90", "Cl87": "H88 1.63, Ge49 2.57", "H88": "Cl87 1.63, Ge57 1.78"}, "hirshfeld_charges_e": {"Ge49": 0.37, "Ge57": 0.05, "Cl87": -0.13, "H88": -0.01}, "gap_eV": {"r²SCAN+rVV10": 1.17, "HSE06-D3(BJ)": 1.53}, "dipole_e_Å": -0.49, "other_bonds_since_the_reactants": "Ge49–H86 formed"}, {"state": "the path's end", "is": "a minimum", "energy_eV": 0.31, "lengths_Å": {"Ge49–Cl87": 2.2, "Ge57–H88": 1.54, "Cl87–H88": 2.74, "Ge49–Ge57": 3.34}, "stiff_vibrations_per_cm": [2033, 2109, 2113], "bonded_neighbours_Å": {"Ge49": "F85 1.77, F84 1.77, Cl87 2.20, Ge45 2.57", "Ge57": "H80 1.53, H88 1.54, Ge51 2.40, Ge40 2.40", "Cl87": "Ge49 2.20", "H88": "Ge57 1.54"}, "hirshfeld_charges_e": {"Ge49": 0.39, "Ge57": 0.12, "Cl87": -0.15, "H88": -0.09}, "gap_eV": {"r²SCAN+rVV10": 1.46, "HSE06-D3(BJ)": 1.84}, "dipole_e_Å": -0.44}]}, "structures": {"about": "Positions in Å of the reacting groups and the atoms that hold them, with the vacuum along +z. The minima and saddles are r²SCAN+rVV10's. The slab is periodic in its plane, so two bonded atoms may be printed a cell apart.", "the path's start": "Ge40 7.97 4.24 13.23; Ge45 6.00 -0.09 13.20; Ge49 6.46 1.02 15.34; Ge51 10.08 1.46 15.24; Ge57 8.08 2.87 15.27; H80 8.01 3.76 16.53; F84 7.57 -0.11 16.12; F85 5.18 0.75 16.52; H86 5.17 2.97 15.79; Cl87 5.66 3.83 18.86; H88 6.60 3.45 18.07", "the saddle": "Ge40 7.97 4.22 13.22; Ge45 6.06 -0.06 13.24; Ge49 6.15 0.92 15.59; Ge51 10.03 1.42 15.22; Ge57 8.17 2.97 15.31; H80 8.68 4.07 16.29; F84 7.39 -0.06 16.36; F85 4.72 0.06 16.17; H86 5.14 2.43 15.20; Cl87 6.01 2.19 17.82; H88 6.93 2.58 16.53", "the path's end": "Ge40 8.06 4.32 13.12; Ge45 6.00 -0.07 13.36; Ge49 6.01 0.72 15.81; Ge51 10.05 1.44 15.22; Ge57 8.29 3.08 15.17; H80 8.26 3.97 16.41; F84 7.44 -0.22 16.25; F85 4.62 -0.25 16.30; H86 5.05 2.30 15.14; Cl87 6.03 1.90 17.67; H88 6.96 2.31 15.12"}, "run_times": ["search for the lowest product with the learned potential PET-MAD and D3(BJ), 2 runs (86 to 88 atoms): 179 to 230 s each on 16 vCPUs (AMD EPYC, Intel Xeon).", "relaxations with the learned potential PET-MAD and D3(BJ) (86 atoms): 174 s on 8 vCPUs (AMD EPYC).", "search for the step's paths with the learned potential PET-MAD and D3(BJ) (88 atoms): 2,910 s on 16 vCPUs (AMD EPYC).", "starts for a second search with the learned potential PET-MAD and D3(BJ) (88 atoms): 186 s on 8 vCPUs (Intel Xeon).", "searches for saddles and their ends with a learned potential, and not DFT (88 atoms): 76 s on one shared H100.", "single points on a second search's paths with the learned potential PET-MAD and D3(BJ) (88 atoms): 31 s on 4 vCPUs (Intel Xeon).", "first guesses at the step's saddles with the learned potential PET-MAD and D3(BJ) (88 atoms): 258 s on 16 vCPUs (AMD EPYC).", "relaxations with a learned potential, and not DFT (88 atoms): 31 s on one shared H100.", "checks of the proposed structures with the learned potential PET-MAD and D3(BJ) (88 atoms): 21 s on 8 vCPUs (AMD EPYC).", "single points of a molecule or a capped cluster in HSE06-D3(BJ), ωB97M-V, r²SCAN+rVV10, in a triple-zeta basis, in PySCF, 4 runs (22 to 24 atoms): 211 to 712 s each on 16 vCPUs (AMD EPYC, Intel Xeon).", "single points of a molecule or a capped cluster in HSE06-D3(BJ), ωB97M-V, r²SCAN+rVV10, in a triple-zeta basis, in PySCF (2 atoms): 6 s on 8 vCPUs (AMD EPYC)."]}